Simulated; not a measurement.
{"title": "HCl breaking the last Si–O back bond of (*O)SiF₃, on amorphous SiO₂ with 4.1 F per nm² (after 1 HF), at site 2", "sort": "cleavage of the last back bond", "process": "chemical etching, by neutral molecules or atoms in a vacuum, with no ions, light or solvent", "equation": "(*O)SiF₃ + HCl(g) → *OH + SiClF₃(g)", "notation": "A star marks an atom that is bound to the rest of the solid, a dot a dangling bond, and (g) one molecule or atom in the gas.", "surface": "amorphous SiO₂ with 4.1 F per nm². The surface had already been through (*O)₂SiF₂ + HF(g) → (*O)SiF₃ + *OH. Each earlier step gave the lowest such product that a search found, whatever its barrier. The values are those of this slab's site 2 alone, and a glass's other sites can differ widely, even with the same formula.", "molecules": ["HCl, hydrogen chloride"], "series": [{"series": "A molecule breaks one of a surface atom's bonds (the proton's relay: none; the surface: amorphous SiO₂ with 4.1 F per nm²; the site: 2; the bond: to *O (a back bond); the atom's end groups: F₃; the atom's bonds to the solid: 1; the earlier steps: 1 × HF)", "what_changes": "the etchant", "here": "HCl"}, {"series": "A molecule breaks one of a surface atom's bonds (the etchant: HCl; the proton's relay: none; the atom's end groups: F₃; the atom's bonds to the solid: 1; the earlier steps: 1 × HF; the kind of bond: one to the solid)", "what_changes": "the surface and its site", "here": "amorphous SiO₂ with 4.1 F per nm²; site 2; (*O)SiF₃; bond to *O (a back bond)"}, {"series": "A molecule breaks one of a surface atom's bonds (the etchant: HCl; the proton's relay: none; the surface: amorphous SiO₂ with 4.1 F per nm²; the site: 2; the atom's end groups at first: F₂; the kind of bond: one to the solid; the earlier steps' gas: HF)", "what_changes": "the number of earlier steps on that atom", "here": "1, (*O)SiF₃, bond to *O (a back bond)"}], "method": {"slab": "The slab was cut from a glass that the learned potential PET-MAD-S 1.6 quenched from the melt, and that r²SCAN+rVV10 relaxed to zero stress. Its lower part is held, and the cut bonds there are capped with H or OH. That potential chose which silanols to condense, and annealed the top, and r²SCAN+rVV10 then chose among several forms. F took the place of every silanol's OH, and one Si bears two. For this record DFT relaxed all but the 34 held atoms of the slab's 97 (Si₂₉H₇O₅₄F₇), in a periodic cell of 12.05 by 12.04 Å at 91° (1.45 nm²) that is 25 Å high. The cell's sides and the held atoms' places were set beforehand, with our DFT code, another plane-wave PAW code.", "dft": "Plane-wave PAW DFT in VASP 6.6.1, with a cutoff of 500 eV, the Γ point alone, Gaussian smearing of 0.01 eV and a dipole correction. Each gas is one molecule in a box, at the same cutoff. The PAW datasets are VASP's Cl_h, F_GW_new, H_GW, O_GW_new and Si, whose projectors are applied in real space on slabs. Structures were converged on r²SCAN+rVV10's own forces, to 0.03 eV/Å unless a doubt says otherwise, by our optimiser, in which a learned potential only chooses the next point. Each energy is then a single point from a fresh start, with its total moment held at a whole number. Where a closed shell on a slab had orbitals that polarise easily, or a narrow gap, a start with opposed moments was tried too, and a triplet if that won, if the gap was narrow or, in r²SCAN+rVV10, if one atom had filled and empty levels close together. A molecule with a small gap was tried at other total moments. Other methods began from r²SCAN+rVV10's moments, and on a slab kept an open shell's total. The lowest state is given, and that search can miss a lower one. The values in HSE06-D3(BJ), rev-vdW-DF2 and RPBE are such single points on r²SCAN+rVV10's structures, and not those methods' own minima or saddles. RPBE has no dispersion term, so can put a state that dispersion binds, as it does a large adsorbed molecule, far too high. Short launches in RPBE start each run, seed its spins, and print the charges of r²SCAN+rVV10's orbitals, which they then hold still. Their energies and forces, of which VASP can warn, aren't used. HSE06's exact exchange is on VASP's coarser grid (PRECFOCK = Fast), which by an estimate puts about 1% of such cases off by 0.02 to 0.05 eV, or over 10% of a small value.", "search": "Paths were searched with the potential PET-MAD (PET-MAD-S 1.6, learned from r²SCAN without spin), with D3(BJ) added. From 1 choice of reacting atoms it relaxed 112 poses with the bonds half made, tried to climb from 16 of them to saddles, and drove the bonds from 10 other starts, and found 10 paths, repeats included. 2 of the lowest paths were then tried in DFT. The record gives one that runs downhill from the gas if there is one, and otherwise the lowest, preferring those without side reactions. Each saddle has a negative curvature in DFT, and was followed down on both sides. A lower path, or another reaction altogether, may exist. Any barrier between the gas and the path's start wasn't searched for in DFT. Beside those counts, a second search from 37 new starts, with another learned potential, offered DFT one further path. The path that is given came from it. The lowest product was also sought by a second search, from new starts.", "clusters": "A value “on a cluster” is the slab's in HSE06-D3(BJ), plus the named method's less HSE06-D3(BJ)'s on H4ClF3OSi2, which is cut from each structure around the reacting atoms, with H on its 3 cut bonds. A gas is its own cluster. Those runs are PySCF's, all-electron and scalar-relativistic (X2C), with density fitting and no counterpoise correction. The functionals are in x2c-TZVPPall with added diffuse functions, and the VV10 and rVV10 terms are evaluated on densities that were converged without them. CCSD(T) is on restricted Hartree–Fock orbitals in x2c-TZVPPall, with a frozen core, and without the empty natural orbitals that MP2 and HSE06 hardly fill. MP2 adds those orbitals and the step to x2c-QZVPPall with diffuse functions, without extrapolating. Whatever the cluster leaves out, such as most of a molecule's binding by dispersion, stays the hybrid's. As a test of the cut, the change from r²SCAN+rVV10 to HSE06-D3(BJ) in the barrier differs by 0.03 eV between cluster and slab, or 3% of that value. In six steps of deposition, ωB97M-V's values on a cluster lay a mean 0.07 eV (6%) from its values on the whole slab in our DFT code, mostly binding more, and 0.19 eV (25%) for one adsorption.", "zero_point_terms": "They are harmonic, from the vibrations of 8 atoms at and around the reacting bonds, with all the others held. DFT's are from central differences of 0.03 Å, which soften the turning of an X–H, so that a free H₂'s or HF's reads up to about 200i cm⁻¹. "}, "known_errors": ["Where 17 saddles from the same search were set against experiments, mostly for small molecules on silicon and metals, r²SCAN+rVV10's energy from the gas was off by 0.38 eV on average (70% of their mean size), and too low in 16. Against seven measured activation energies of eliminations from silanes, halodisilanes and germanes in the gas, r²SCAN+rVV10 with zero-point terms was off by 0.18 eV on average (8%), and missed our mark on the changes between like reactions (0.28 eV off, or about 100% of their mean size). On those molecules ωB97M-V (7%) and CCSD(T) (5%) met our marks. The highest step of one atom's removal didn't predict the measured activation energies of eight whole etches of Si and SiO₂, and missed our mark. Three of those, all by halogens or their atoms, had a stage for which no path to a stable product was found, and the other five were off by 0.8 eV on average (about 80%). These checks, and any counts of repeated searches, are from calculations in our DFT code, another code. The quickest 26 of 28 steps that were searched afresh in both codes had the same sort of outcome, though in one a search found only a part of the path. Their r²SCAN+rVV10 barriers and other energies differed by a mean 0.018 eV (under 2%), and by at most 0.05 eV but for two reaction energies (0.13 and 0.28 eV), whose searches probably found different products. The other 2 weren't compared.", "In a random 44 steps with a whole barrier, a harder search from another seed moved that by a mean 0.04 eV (3%), and lowered no highest saddle by over 0.05 eV, but in two it found only a barrier 0.3 or 0.5 eV (5 or 48%) higher. Of eight with a partial or stray path, it lowered one by 1.05 eV (75% of those barriers' mean). Of 11 with no barrier, it gave a saddle in one. ", "Energies are electronic ones, extrapolated to no smearing, with no zero-point, thermal or entropy terms and no spin–orbit coupling. They hold for this slab and coverage, and the slab's size wasn't varied for this case.", "A surface that earlier steps prepared may not be in its lowest form. "], "reacting_bonds": {"mechanism_searched": "The reacting Si atom gains Cl, and the O atom from which it parts gains H.", "site_and_mechanism": "directly", "bonds_to_form": ["Si72–Cl98", "O70–H99"], "bonds_to_break": ["Cl98–H99", "Si72–O70"]}, "outcome": "One saddle was found on the path.", "values": [{"quantity": "barrier", "definition": "The energy of the saddle less that of the path's start.", "eV": {"r²SCAN+rVV10": 1.27, "CCSD(T) on a cluster": 1.58, "HSE06-D3(BJ)": 1.35, "rev-vdW-DF2": 1.21, "RPBE": 1.47, "ωB97M-V on a cluster": 1.45}, "agreement": "The slab's 3 methods with dispersion span 0.14 eV, or 11% of r²SCAN+rVV10's value.", "zero_point_term_to_add_eV": {"r²SCAN+rVV10": -0.01}}, {"quantity": "saddle's energy from the gas", "definition": "The energy of the saddle less that of the reactants apart. It's negative where the saddle lies below the gas's level.", "eV": {"r²SCAN+rVV10": 1.08, "CCSD(T) on a cluster": 1.42, "HSE06-D3(BJ)": 1.17, "rev-vdW-DF2": 1.05, "RPBE": 1.49, "ωB97M-V on a cluster": 1.26}, "agreement": "The slab's 3 methods with dispersion agree on the sign, and span 0.12 eV, or 11% of r²SCAN+rVV10's value. RPBE, without dispersion, has the same sign as r²SCAN+rVV10.", "zero_point_term_to_add_eV": {"r²SCAN+rVV10": 0.02}}, {"quantity": "reverse barrier", "definition": "The energy of the saddle less that of the path's end.", "eV": {"r²SCAN+rVV10": 1.16, "CCSD(T) on a cluster": 1.41, "HSE06-D3(BJ)": 1.27, "rev-vdW-DF2": 1.15, "RPBE": 1.45, "ωB97M-V on a cluster": 1.35}, "agreement": "The slab's 3 methods with dispersion span 0.12 eV, or 10% of r²SCAN+rVV10's value.", "zero_point_term_to_add_eV": {"r²SCAN+rVV10": -0.1}}, {"quantity": "adsorption energy", "definition": "The energy of the path's start less that of the reactants apart. It's negative where the gas binds, before it reacts. Only places near the reacting sites were searched.", "eV": {"r²SCAN+rVV10": -0.19, "CCSD(T) on a cluster": -0.16, "HSE06-D3(BJ)": -0.18, "rev-vdW-DF2": -0.16, "RPBE": 0.02, "ωB97M-V on a cluster": -0.18}, "agreement": "The slab's 3 methods with dispersion agree on the sign, and span 0.03 eV, or 16% of r²SCAN+rVV10's value.", "zero_point_term_to_add_eV": {"r²SCAN+rVV10": 0.03}}, {"quantity": "reaction energy", "definition": "The energy of the products apart less that of the reactants apart. It's negative where the step releases energy. The surface after was relaxed from this path's end, and may not be in its lowest form.", "eV": {"r²SCAN+rVV10": 0.29, "CCSD(T) on a cluster": 0.35, "HSE06-D3(BJ)": 0.25, "rev-vdW-DF2": 0.19, "RPBE": -0.15, "ωB97M-V on a cluster": 0.29}, "agreement": "The slab's 3 methods with dispersion agree on the sign, and span 0.10 eV, or 34% of r²SCAN+rVV10's value. RPBE, without dispersion, has the opposite sign to r²SCAN+rVV10.", "zero_point_term_to_add_eV": {"r²SCAN+rVV10": 0.1}}, {"quantity": "reaction energy before anything leaves", "definition": "The energy of the path's end less that of the reactants apart.", "eV": {"r²SCAN+rVV10": -0.09, "CCSD(T) on a cluster": 0.01, "HSE06-D3(BJ)": -0.11, "rev-vdW-DF2": -0.09, "RPBE": 0.04, "ωB97M-V on a cluster": -0.08}, "agreement": "The slab's 3 methods with dispersion agree on the sign, and span 0.02 eV. RPBE, without dispersion, has the opposite sign to r²SCAN+rVV10.", "zero_point_term_to_add_eV": {"r²SCAN+rVV10": 0.12}}, {"quantity": "desorption energy of what leaves", "definition": "The energy of the products apart less that of the path's end. It includes the surface's relaxation afterwards, and no barrier to it was searched for.", "eV": {"r²SCAN+rVV10": 0.38, "CCSD(T) on a cluster": 0.35, "HSE06-D3(BJ)": 0.35, "rev-vdW-DF2": 0.28, "RPBE": -0.19, "ωB97M-V on a cluster": 0.37}, "agreement": "The slab's 3 methods with dispersion agree on the sign, and span 0.10 eV, or 26% of r²SCAN+rVV10's value. RPBE, without dispersion, has the opposite sign to r²SCAN+rVV10.", "zero_point_term_to_add_eV": {"r²SCAN+rVV10": -0.02}}], "rate_constants": {"about": "log₁₀ of rates in s⁻¹ over one saddle at one site, by harmonic transition-state theory. Each takes its method's energies, and r²SCAN+rVV10's quantum vibrations of the atoms that the zero-point terms cover, with those under 50 cm⁻¹ raised to that. The spread is that of the methods with dispersion. It isn't the whole error, since tunnelling, other paths, anharmonic motion and the other atoms' entropy are left out. None is given where a barrier is too low for the theory, or from a molecule that the method binds by under 3kT. They haven't been checked against measurements, and aren't rates of growth or etching.", "tables": [{"of": "From the gas over the saddle. It's for a free site and an ideal gas at 1 Torr, and holds while adsorbed molecules mostly desorb again. None is given where they would mostly fill the site.", "rates": [{"celsius": 25, "log10_per_second": {"r²SCAN+rVV10": -16.0, "CCSD(T) on a cluster": -21.8, "HSE06-D3(BJ)": -17.5, "rev-vdW-DF2": -15.6, "RPBE": -22.9, "ωB97M-V on a cluster": -19.2}, "spread_in_decades": 6.2}, {"celsius": 250, "log10_per_second": {"r²SCAN+rVV10": -8.1, "CCSD(T) on a cluster": -11.4, "HSE06-D3(BJ)": -9.0, "rev-vdW-DF2": -7.9, "RPBE": -12.1, "ωB97M-V on a cluster": -10.0}, "spread_in_decades": 3.5}, {"celsius": 600, "log10_per_second": {"r²SCAN+rVV10": -3.9, "CCSD(T) on a cluster": -5.8, "HSE06-D3(BJ)": -4.4, "rev-vdW-DF2": -3.7, "RPBE": -6.2, "ωB97M-V on a cluster": -4.9}, "spread_in_decades": 2.1}]}, {"of": "From the path's start over the saddle. The molecule can desorb instead, so this doesn't rank gases by how readily they react.", "rates": [{"celsius": 25, "log10_per_second": {"r²SCAN+rVV10": -9.7, "CCSD(T) on a cluster": -15.1, "HSE06-D3(BJ)": -11.1, "rev-vdW-DF2": -8.7, "RPBE": null, "ωB97M-V on a cluster": -12.8}, "spread_in_decades": 6.4}, {"celsius": 250, "log10_per_second": {"r²SCAN+rVV10": -0.8, "CCSD(T) on a cluster": null, "HSE06-D3(BJ)": -1.6, "rev-vdW-DF2": null, "RPBE": null, "ωB97M-V on a cluster": -2.6}}]}, {"of": "Backwards from the path's end over the saddle. The molecule can desorb instead, so this doesn't rank gases by how readily they react.", "rates": [{"celsius": 25, "log10_per_second": {"r²SCAN+rVV10": -5.9, "CCSD(T) on a cluster": -10.1, "HSE06-D3(BJ)": -7.8, "rev-vdW-DF2": -5.6, "RPBE": null, "ωB97M-V on a cluster": -9.0}, "spread_in_decades": 4.5}, {"celsius": 250, "log10_per_second": {"r²SCAN+rVV10": 1.8, "CCSD(T) on a cluster": -0.6, "HSE06-D3(BJ)": 0.8, "rev-vdW-DF2": 2.0, "RPBE": null, "ωB97M-V on a cluster": 0.1}, "spread_in_decades": 2.6}, {"celsius": 600, "log10_per_second": {"r²SCAN+rVV10": 5.9, "CCSD(T) on a cluster": 4.5, "HSE06-D3(BJ)": 5.3, "rev-vdW-DF2": 6.0, "RPBE": null, "ωB97M-V on a cluster": 4.9}, "spread_in_decades": 1.5}]}]}, "notes": ["A separate search over sites and conformers found no product of this equation alone that lies more than 0.05 eV below this path's."], "states": {"about": "All of these are r²SCAN+rVV10's, unless a key names another method. An atom's number is its place in the cell, and a bonded neighbour is any atom within about 1.3 times the sum of the covalent radii, which at a saddle can be a mere contact. Energies count from the surface before the step, with any arriving gas far away. An imaginary wavenumber is from DFT's curvature along a direction that the optimiser's model gave, so its size is roughly a lower limit. Stiff vibrations are the harmonic ones above 1300 cm⁻¹, of the atoms around the reacting bonds alone. A slab's gap and edges are those of the whole thin slab at its k-points, surface states and underside included, so they aren't the material's own. Where a molecule has no bound empty level, its LUMO is a state of its box. The dipole is the whole cell's, and is positive where its positive end is on top. Bader's charges are from VASP's smooth valence density, in basins that critic2 found, and in tests lay up to 0.23 e from those of our DFT code (about 6% of Si's, and 10% of H's). ", "in_order": [{"state": "the surface before the step", "is": "a minimum", "lengths_Å": {"Si72–O70": 1.61}, "bonded_neighbours_Å": {"O70": "Si79 1.60, Si72 1.61", "Si72": "F96 1.56, F93 1.57, F92 1.57, O70 1.61"}, "bader_charges_e": {"O70": -1.61, "Si72": 3.29}, "gap_eV": {"r²SCAN+rVV10": 6.46, "HSE06-D3(BJ)": 7.62}, "band_edges_from_the_vacuum_eV": {"r²SCAN+rVV10": {"highest_filled": -8.87, "lowest_empty": -2.41}, "HSE06-D3(BJ)": {"highest_filled": -9.85, "lowest_empty": -2.23}}, "dipole_e_Å": -0.9, "angles_deg": {"Si72–O70–Si79": 138}}, {"state": "the arriving gas", "is": "a molecule of HCl", "lengths_Å": {"Cl98–H99": 1.28}, "stiff_vibrations_per_cm": [2979], "bonded_neighbours_Å": {"Cl98": "H99 1.28", "H99": "Cl98 1.28"}, "bader_charges_e": {"Cl98": -0.3, "H99": 0.3}, "homo_lumo_gap_eV": {"r²SCAN+rVV10": 7.79, "HSE06-D3(BJ)": 8.3}}, {"state": "the path's start", "is": "a minimum", "energy_eV": -0.19, "lengths_Å": {"Si72–Cl98": 3.55, "O70–H99": 3.4, "Cl98–H99": 1.28, "Si72–O70": 1.61}, "stiff_vibrations_per_cm": [2927], "bonded_neighbours_Å": {"O70": "Si79 1.60, Si72 1.61", "Si72": "F96 1.56, F93 1.56, F92 1.57, O70 1.61", "Cl98": "H99 1.28", "H99": "Cl98 1.28"}, "bader_charges_e": {"O70": -1.62, "Si72": 3.29, "Cl98": -0.33, "H99": 0.34, "sum over the atoms from the gas": 0.01}, "gap_eV": {"r²SCAN+rVV10": 5.91, "HSE06-D3(BJ)": 6.83}, "dipole_e_Å": -1.02}, {"state": "the saddle", "is": "a saddle", "energy_eV": 1.08, "lengths_Å": {"Si72–Cl98": 2.38, "O70–H99": 1.13, "Cl98–H99": 1.65, "Si72–O70": 1.77}, "angles_deg": {"H99–Cl98–Si72": 61, "O70–Si72–Cl98": 74, "Cl98–H99–O70": 133, "Si72–O70–H99": 92}, "imaginary_wavenumber_per_cm": 428, "stiff_vibrations_per_cm": [1803], "bonded_neighbours_Å": {"O70": "H99 1.13, Si79 1.66, Si72 1.77", "Si72": "F96 1.57, F93 1.57, F92 1.61, O70 1.77, Cl98 2.38", "Cl98": "H99 1.65, Si72 2.38", "H99": "O70 1.13, Cl98 1.65"}, "bader_charges_e": {"O70": -1.54, "Si72": 3.24, "Cl98": -0.63, "H99": 0.6}, "gap_eV": {"r²SCAN+rVV10": 5.69, "HSE06-D3(BJ)": 6.61}, "dipole_e_Å": -1.03}, {"state": "the path's end", "is": "a minimum", "energy_eV": -0.09, "lengths_Å": {"Si72–Cl98": 2.0, "O70–H99": 0.98, "Cl98–H99": 3.9, "Si72–O70": 3.01}, "stiff_vibrations_per_cm": [3506], "bonded_neighbours_Å": {"O70": "H99 0.98, Si79 1.60", "Si72": "F93 1.57, F92 1.57, F96 1.57, Cl98 2.00", "Cl98": "Si72 2.00", "H99": "O70 0.98"}, "bader_charges_e": {"O70": -1.52, "Si72": 3.21, "Cl98": -0.73, "H99": 0.72}, "gap_eV": {"r²SCAN+rVV10": 6.37, "HSE06-D3(BJ)": 7.39}, "dipole_e_Å": -1.04}, {"state": "the surface after the step", "is": "a minimum", "lengths_Å": {"O70–H99": 0.97}, "stiff_vibrations_per_cm": [3564], "bonded_neighbours_Å": {"O70": "H99 0.97, Si79 1.59", "H99": "O70 0.97"}, "bader_charges_e": {"O70": -1.47, "H99": 0.68}, "gap_eV": {"r²SCAN+rVV10": 6.42, "HSE06-D3(BJ)": 7.56}, "band_edges_from_the_vacuum_eV": {"r²SCAN+rVV10": {"highest_filled": -8.95, "lowest_empty": -2.52}, "HSE06-D3(BJ)": {"highest_filled": -9.9, "lowest_empty": -2.33}}, "dipole_e_Å": -1.02}, {"state": "the leaving gas", "is": "a molecule of SiClF₃", "lengths_Å": {"Si72–Cl98": 2.0}, "bonded_neighbours_Å": {"Si72": "F92 1.57, F96 1.57, F93 1.57, Cl98 2.00", "Cl98": "Si72 2.00"}, "bader_charges_e": {"Si72": 3.22, "Cl98": -0.74}, "homo_lumo_gap_eV": {"r²SCAN+rVV10": 8.68, "HSE06-D3(BJ)": 9.21}}]}, "structures": {"about": "Positions in Å of the reacting groups and the atoms that hold them, with the vacuum along +z. The minima and saddles are r²SCAN+rVV10's. The slab is periodic in its plane, so two bonded atoms may be printed a cell apart.", "the path's start": "O70 9.91 6.38 15.33; Si72 8.80 7.50 15.64; Si79 11.48 6.33 15.01; F92 8.80 8.54 14.45; F93 9.15 8.30 16.94; F96 7.38 6.88 15.77; Cl98 8.72 5.14 18.28; H99 8.20 4.34 17.43", "the saddle": "O70 9.90 6.43 15.46; Si72 8.78 7.78 15.68; Si79 11.50 6.39 15.02; F92 9.43 8.51 14.40; F93 9.20 8.81 16.80; F96 7.28 7.76 15.22; Cl98 8.20 6.19 17.35; H99 9.45 5.86 16.32", "the path's end": "O70 9.68 6.95 14.92; Si72 8.26 8.77 16.84; Si79 11.22 6.53 14.86; F92 7.30 8.02 15.84; F93 9.37 9.57 16.08; F96 7.39 9.81 17.62; Cl98 9.08 7.49 18.14; H99 9.02 6.50 14.36"}, "notes_on_the_results": {"doubts": ["This is one patch of 1.5 nm² of one glass, whose sites differ from each other and from other patches'. It has strained small rings, and hollows about 5 Å deep. Its highest filled level lies at its back."]}, "run_times": ["search for the lowest product with the learned potential PET-MAD and D3(BJ), 2 runs (97 to 99 atoms): 302 to 598 s each on 16 vCPUs (AMD EPYC, Intel Xeon).", "relaxations with the learned potential PET-MAD and D3(BJ) (97 atoms): 411 s on 8 vCPUs (AMD EPYC).", "search for the step's paths with the learned potential PET-MAD and D3(BJ) (99 atoms): 1,626 s on 16 vCPUs (Intel Xeon).", "starts for a second search with the learned potential PET-MAD and D3(BJ) (99 atoms): 597 s on 8 vCPUs (AMD EPYC).", "searches for saddles and their ends with a learned potential, and not DFT (99 atoms): 52 s on one shared H100.", "single points on a second search's paths with the learned potential PET-MAD and D3(BJ) (99 atoms): 85 s on 4 vCPUs (AMD EPYC).", "first guesses at the step's saddles with the learned potential PET-MAD and D3(BJ) (99 atoms): 300 s on 16 vCPUs (Intel Xeon).", "relaxations with a learned potential, and not DFT (94 atoms): 26 s on one shared H100.", "checks of the proposed structures with the learned potential PET-MAD and D3(BJ) (99 atoms): 47 s on 8 vCPUs (Intel Xeon).", "single points of a molecule or a capped cluster in HSE06-D3(BJ), ωB97M-V, r²SCAN+rVV10, in a triple-zeta basis, in PySCF, 7 runs (2 to 11 atoms): 6 to 79 s each on 8 vCPUs (AMD EPYC, Intel Xeon).", "CCSD(T) of a molecule or a capped cluster in a triple-zeta basis, with MP2 in a quadruple-zeta one, in PySCF, 4 runs (2 to 9 atoms): 8 to 93 s each on 8 vCPUs (AMD EPYC, Intel Xeon).", "CCSD(T) of a molecule or a capped cluster in a triple-zeta basis, with MP2 in a quadruple-zeta one, in PySCF, 3 runs (11 atoms): 165 to 228 s each on 16 vCPUs (AMD EPYC, Intel Xeon)."]}